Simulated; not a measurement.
{"formula": "HgReF6", "space_group": "P-1", "property": "relaxed structure and formation energy", "method": {"name": "r²SCAN+rVV10", "program": "our DFT code", "known_error": "On layered crystals in our tests, it missed measured formation enthalpies by 0.08 eV per atom and volumes by 1.9% on average; but in 131 F-rich crystals, r²SCAN+rVV10, mostly without a U, made every volume smaller than the measured one, by 6% on average. Its competing phases and elements may have used any of our builds. Put on one zero, their energies agreed within 0.13 meV per atom in nine of ten, but about one magnetic run in fifty ended in another state."}, "notes": ["DFT took every step of the relaxation. No distortion of lower symmetry was looked for, except any that an order of spins or orbitals brings, so the crystal may be unstable against one.", "The values with spin–orbit coupling rest on a further run, with no atom moved and the spins started along c. All the others leave it out. In our tests on six compounds, our DFT code and VASP differed by 0.01 eV per atom on average in the coupling's effect on the formation energy.", "The hull is built from a list of measured and predicted phases of these elements, in the same method. Most of those were relaxed by a learned potential and then loosely by DFT, which in a few left the potential's cell as it was.", "In our tests the cohesive energies of 22 transition metals missed by 0.4 eV per atom on average, and a compound carries its elements' errors in proportion.", "A label such as F1 counts that element's sites, in the structure's order.", "The formation energy is relative to solid Hg, hcp Re and F₂ molecules.", "Our list of phases has no other structure of this formula, so none was compared.", "Without a U, r²SCAN+rVV10 can turn an insulating oxide or halide with moments into a metal.", "The magnetic orders were compared without spin–orbit coupling, which is strong on Re, and can change which is lowest.", "r²SCAN+rVV10 can give a metal moments that are too large, or that the real one lacks, and can choose the wrong order."], "caution": "Some of these results are doubtful; see the notes after them.", "values": {"formation_energy_eV_per_atom": -2.025, "energy_above_hull_meV_per_atom": 81, "cohesive_energy_eV_per_atom": 3.78, "band_gap_eV": 0.0, "states_at_fermi_level_per_eV_per_atom": 0.11, "unenhanced_sommerfeld_coefficient_mJ_per_K2_per_mol_of_atoms": 0.25, "density_g_per_cm3": 6.81, "volume_Å3_per_atom": 15.26, "magnetic_order": "ferromagnetic", "kind_of_order_is_decided_in_this_method": true, "net_moment_μB_per_formula_unit": 1.0, "formation_energy_with_spin_orbit_eV_per_atom": -2.009, "band_gap_with_spin_orbit_eV": 0.0, "states_at_fermi_level_with_spin_orbit_per_eV_per_atom": 0.11, "dimensions_of_bonding": 3, "is_polar": false, "nearest_neighbours_Å": {"Re–F": 1.86, "Hg–F": 2.72}, "neighbours": {"Hg": "12 F at 2.72 to 3.27 Å [2 more F at 3.46 Å]", "Re": "6 F (4 at 1.86 and 2 at 1.89 Å) [ReF₆ octahedron, angles 86 to 94°]", "F1": "1 Re at 1.89 Å and 1 Hg at 2.72 Å (Re–F–Hg 116°)", "F2": "1 Re at 1.86 Å and 2 Hg at 3.02 and 3.25 Å", "F3": "1 Re at 1.86 Å and 2 Hg at 3.04 Å"}, "shortest_distances_of_other_pairs_Å": {"Hg–Re": 3.94}, "lowest_mixture_of_other_formulas": [{"formula": "Hg2ReF6", "space_group": "C2/m", "share_of_atoms": 0.562, "formation_energy_eV_per_atom": -1.911, "structure_is_from": "our own calculations"}, {"formula": "ReF6", "space_group": "Pnma", "share_of_atoms": 0.438, "formation_energy_eV_per_atom": -2.356, "structure_is_from": "the Materials Project"}], "energy_above_that_mixture_meV_per_atom": 81}, "structure": {"cell": {"a": 4.709, "b": 5.137, "c": 5.28, "alpha": 88.75, "beta": 88.46, "gamma": 72.97}, "sites": [["Hg", "1a", 0, 0, 0], ["Re", "1h", 0.5, 0.5, 0.5], ["F", "2i", 0.1045, 0.7143, 0.5621], ["F", "2i", 0.4121, 0.3575, 0.2019], ["F", "2i", 0.4419, 0.2088, 0.6886]], "relaxed_in": "r²SCAN+rVV10", "before_relaxation": {"source": "a calculated one from the Alexandria database", "space_group": "C2/m", "cell": {"a": 7.107, "b": 8.204, "c": 5.855, "beta": 101.4}, "sites": [["Hg", "2a", 0, 0, 0], ["Re", "2d", 0, 0.5, 0.5], ["F", "4i", 0.345, 0, 0.7258], ["F", "8j", 0.1583, 0.3405, 0.6726]]}}, "notes_on_the_results": {"notes": ["The states at the Fermi level are averaged over about 0.1 eV. Its bands overlap so little that this average may be what gives it most of them, so they and the Sommerfeld coefficient are only rough.", "The crystal's relaxation began in space group C2/m with 8 atoms in the primitive cell, and didn't keep that symmetry.", "Through its 12 F, Hg shares faces with 2 Hg, edges with 2 Hg and 4 Re, and corners with 4 Re. Through its 6 F, Re shares edges with 4 Hg, and corners with 4 Hg.", "It has no gap, as the valence and conduction bands overlap, by at least 0.05 eV.", "With spin–orbit coupling it has no gap, as the valence and conduction bands, of both spins together, overlap by at least 0.04 eV. Without it there is none, as they overlap by at least 0.05 eV. The two overlaps come from different k-points, so a change in them needn't all be the coupling's."]}, "run_times": {"relaxation_and_ground_state": ["The learned potential PET-MAD, first guess at the structure, which DFT may not use (8 atoms): 13 s on 4 vCPUs (AMD EPYC).", "Our DFT code, r²SCAN+rVV10 single point, 21 runs (8 atoms): from 7 s (147 k-points, light settings) to 19 s (160 k-points, spin-polarised, light settings) on 4 vCPUs (Intel Xeon), summing to 4.4 min.", "Our DFT code, r²SCAN+rVV10 single point, 28 runs (spin-polarised): from 4 s (16 atoms, 4×4×4 k-mesh, light settings) to 38 s (16 atoms, 96 k-points, light settings) on 16 vCPUs, summing to 4.9 min.", "Our DFT code, r²SCAN+rVV10 relaxation, 34 runs (spin-polarised): from 4 s (8 atoms, 120 k-points, 2 steps) to 4.8 min (32 atoms, 84 k-points, 18 steps) on 16 vCPUs, summing to 44 min.", "Our DFT code, r²SCAN+rVV10 single point with band energies, 5 runs (8 atoms, 720 k-points, spin-polarised): from 12 s (bands at 14 k-points) to 51 s (bands at 457 k-points) on 16 vCPUs, summing to 2.7 min.", "Our DFT code, r²SCAN+rVV10 single point with density of states (8 atoms, 160 k-points, 1,280-point k-mesh for the density of states, spin-polarised): 45 s on 16 vCPUs (Intel Xeon).", "Our DFT code, r²SCAN+rVV10+SOC single point with density of states (8 atoms, 160 k-points, 1,280-point k-mesh for the density of states): 80 s on 16 vCPUs (AMD EPYC).", "Our DFT code, r²SCAN+rVV10+SOC single point with band energies (8 atoms, 160 k-points, bands at 20 k-points): 19 s on 16 vCPUs (Intel Xeon).", "Together these used 15 vCPU-hours."]}}